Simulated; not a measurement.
{"formula": "Cr2Pd6Au", "space_group": "Fmmm", "property": "electric field gradients and quadrupole couplings", "method": {"name": "r²SCAN", "program": "our DFT code", "known_error": "These runs use our DFT code's usual PAW data, as the ground state did."}, "notes": ["The gradients are for atoms at rest. Vzz is the tensor's principal value of largest size. A coupling is the size of eQVzz/h, for the isotope's tabulated quadrupole moment Q (Stone, IAEA, INDC(NDS)-0833, 2021). A site's number counts its element's sites in the structure's order.", "Spin–orbit coupling is left out, which can move the gradients at and beside Au. In our tests it moved some heavy elements' by next to nothing, and Bi's in Bi₂Se₃ by over half.", "The gradients are those of the magnetic state, whose order, uneven filling of the orbitals or slight distortion can give a site a gradient or an asymmetry that the structure's symmetry forbids. Where it makes a site's atoms differ, the largest is given. An NQR line leaves out the hyperfine field of that order, which would split it.", "The remaining notes are on the crystal's structure and ground state.", "r²SCAN puts the magnetic metals Cr, Fe and Co too low in energy beside many of their compounds, so one that has been made can seem unstable, most of all where that element is among its competing phases.", "r²SCAN can give a metal moments that are too large, or that the real one lacks, and can choose the wrong order."], "caution": "Some of these results are doubtful; see the notes after them.", "structure": {"cell": {"a": 3.971, "b": 11.453, "c": 11.895}, "sites": [["Cr", "8i", 0, 0, 0.3332], ["Pd", "8h", 0, 0.3333, 0], ["Pd", "16m", 0, 0.1624, 0.1694], ["Au", "4a", 0, 0, 0]], "relaxed_in": "r²SCAN", "starting_structure": "a calculated one from the Alexandria database"}, "values": {"sites": {"Cr": {"Vzz_1e21_V_per_m2": 1.96, "asymmetry": 0.47, "isotope": "53Cr", "quadrupole_coupling_size_MHz": 7.12, "highest_NQR_line_MHz": 3.69}, "Pd1": {"Vzz_1e21_V_per_m2": -3.77, "asymmetry": 0.59, "isotope": "105Pd", "quadrupole_coupling_size_MHz": 60.2, "highest_NQR_line_MHz": 17.1}, "Pd2": {"Vzz_1e21_V_per_m2": -3.67, "asymmetry": 0.92, "isotope": "105Pd", "quadrupole_coupling_size_MHz": 58.6, "highest_NQR_line_MHz": 15.7}, "Au": {"Vzz_1e21_V_per_m2": -8.81, "asymmetry": 0.11, "Vzz_axis": "along b", "isotope": "197Au", "quadrupole_coupling_size_MHz": 116, "highest_NQR_line_MHz": 58.4}}}, "ground_state": {"method": "r²SCAN", "program": "our DFT code", "energy_above_hull_meV_per_atom": 19, "magnetic_order": "antiferromagnetic"}, "notes_on_the_results": {"notes": ["By Löwdin's projections in our DFT code, Au's d orbitals hold 9.67 electrons, and dxy + dx²−y² − (dxz + dyz)/2 − dz² is 0.00, with z along the axis of Vzz. These counts move charge from anions to cations, so they compare only between sites with like neighbours, and to about 0.03 electron. A positive imbalance makes Vzz more positive, but uneven p orbitals, which aren't counted, often outweigh it.", "The gradient at Pd1 and Pd2 is what is left of large parts that cancel. In our repeats of gradients over 0.3 × 10²¹ V/m² that passed our other checks, our DFT code's and VASP's sizes differed by over a quarter at 3 of 36 sites of Pd.", "The gradient at Au is less sure than the known error says. Those of linear gold(I) were 11 to 38% too small, and those of square-planar gold(III) up to 1.9 mm/s off, most of all where the measured one is near zero.", "At Cr, Pd1 and Pd2, a coarser mesh of k-points may change the gradient by up to a quarter, or by 0.04 × 10²¹ V/m² where it is small.", "Where the asymmetry is near 1, Vzz's sign and axis say little."]}, "run_times": {"this_property": ["Our DFT code, r²SCAN single point with electric field gradients (18 atoms, 704 k-points, spin-polarised): 3.2 min on 16 vCPUs (Intel Xeon).", "Our DFT code, r²SCAN single point with electric field gradients on a coarser k-mesh as a check (18 atoms, 324 k-points, spin-polarised): 67 s on 16 vCPUs (Intel Xeon).", "Our DFT code, r²SCAN single point (18 atoms, 324 k-points, spin-polarised): 49 s on 16 vCPUs (AMD EPYC).", "Together these used 83 vCPU-minutes."]}}